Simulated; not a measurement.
{"formula": "OsP2", "space_group": "Pnnm", "property": "an insulator's quasiparticle gap, with spin–orbit coupling", "method": {"name": "G₀W₀ with spin–orbit coupling, starting from the crystal as relaxed in r²SCAN", "program": "dft", "run_in": "G₀W₀ with spin–orbit coupling", "as_run": ["G₀W₀ from r²SCAN, by the DFT code, on the structure that r²SCAN relaxed in the DFT code, with the screening's full dependence on frequency and without phonons. Each band edge is then moved as spin–orbit coupling moves it in r²SCAN."], "by_quantity": ["band gap, least direct gap: G₀W₀ from r²SCAN, plus r²SCAN's shift by spin–orbit coupling"], "in_general": "One step of many-body perturbation theory corrects the band edges, usually r²SCAN's. With elements beyond Ni, each then moves as spin–orbit coupling moves it in r²SCAN. Excitons and phonons are left out. On 23 heavy-atom crystals it missed measured gaps by 0.2 eV on average and 0.9 at worst, mostly too wide. Beyond those, CsF's was 0.8 too narrow. Copper's filled d levels make gaps about 1 eV too narrow, probably partly because our basis is incomplete. The DFT code calculates the quasiparticle levels, and r²SCAN's with and without the coupling. Our own scripts extrapolate the first in plane waves and k-points, interpolate them onto the crystal's denser bands, and add the coupling's effect.", "caveats": ["No parameter was fitted to measurement, but r²SCAN is G₀W₀'s usual start here because it came nearest to measured gaps in tests, which may have included this crystal."]}, "notes": ["G₀W₀ from r²SCAN, by the DFT code, on the structure that r²SCAN relaxed in the DFT code, with the screening's full dependence on frequency and without phonons. Each band edge is then moved as spin–orbit coupling moves it in r²SCAN."], "caution": "Some of these results are doubtful; see the notes after them.", "structure": {"cell": {"a": 5.101, "b": 5.909, "c": 2.943}, "sites": [["Os", "2a", 0, 0, 0], ["P", "4g", 0.1633, 0.3729, 0]], "relaxed_in": "r²SCAN", "starting_structure": "a measured one from the Crystallography Open Database"}, "values": {"band_gap_by_G₀W₀_plus_r²SCAN's_shift_by_spin–orbit_coupling_in_eV": 1.14, "least_direct_gap_by_G₀W₀_plus_r²SCAN's_shift_by_spin–orbit_coupling_in_eV": 1.36, "excess_of_the_least_direct_gap_over_the_band_gap_by_G₀W₀_plus_r²SCAN's_shift_by_spin–orbit_coupling_in_eV": 0.22}, "notes_on_the_results": {"notes": ["Band gap in G₀W₀, with spin–orbit coupling: 1.14 eV, indirect, from Γ to a point near k = (0, 0, 0.15). The least direct gap is 1.36 eV, at a point near k = (0, 0.23, 0.19). Here k is in the reciprocal axes of the conventional cell. Without the coupling the band gap is 1.18 eV. The steps and the error that follow are of that gap.", "In r²SCAN, G₀W₀'s two edge states lie 0.90 eV apart. With bare exact exchange in place of r²SCAN's exchange and correlation they would lie 5.9 eV apart, so screening takes back 4.7 eV. The quasiparticles' weights Z are 0.78 at the top and 0.78 at the bottom.", "Convergence: 128 k-points, with the screening and the empty bands cut off at 100 eV, give an unconverged 1.08 eV. Extrapolating the mesh, from 64 and 128 points, changes that by 0.00 eV. Extrapolating the basis, by runs with harder PAW files and cutoffs of up to 400 eV on a coarser mesh, and by a remainder that is fitted to higher cutoffs in small cells, changes it by +0.10 eV. An edge lies between the mesh's points, where the correction is interpolated. The numerical error is about ±0.08 eV, mostly from the basis."], "on_the_method": {"caveats": ["An edge lies between the mesh's points, where the correction is interpolated. The numerical error is about ±0.08 eV, mostly from the basis."], "uncertainty_of_the_calculation": {"band gap": "0.08 eV"}}}, "run_times": {"this_calculation": ["G₀W₀@r²SCAN quasiparticle energies with their ground state, 6 runs (6 atoms): from 7 s (6 k-points, 227 bands, 100 eV screening cutoff) to 58 s (6 k-points, 1,637 bands, 400 eV screening cutoff) on 4 vCPUs (Intel Xeon), summing to 2.5 min.", "r²SCAN single point with band energies, 2 runs (6 atoms, 270 k-points): 7 s (bands at 4 k-points) and 8 s (bands at 36 k-points) on 4 vCPUs (Intel Xeon).", "r²SCAN+SOC single point with band energies (6 atoms, 168 k-points, with a search for the band edges over many further k-points): 6 s on 16 vCPUs (AMD EPYC).", "Together these used 13 vCPU-minutes."]}}